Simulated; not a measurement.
{"formula": "BaSrAg2Se2F2", "space_group": "P4mm", "property": "orbital make-up of the electronic states", "method": {"name": "r²SCAN, with Löwdin's projections of the states", "program": "our DFT code", "known_error": "In our tests on 61 crystals, our DFT code and VASP agreed within 0.05 eV on a centre and 1 point on a share nine times in ten, but another choice of orbitals often changes a share by 10 to 60% of itself, and typically moves a centre by 0.1 eV, or by 0.3 for an early metal's d and 0.7 for a metal's p."}, "notes": ["Our DFT code projects the states on free atoms' orbitals, made orthogonal by Löwdin's method, and our own script averages over energy, so counts and shares are approximate.", "A shell's centre is the mean energy of the middle 80% of its filled states, over all its element's atoms, and its marks are the means around their 10% and 90% points. Its count includes its share of the bonds, so a formally empty shell has one too.", "What a shell has below the lowest energy that is counted, as in the 2s bands of N, O and F, is left out, so its count can be short.", "Energies are from the valence-band top, and states are counted down to −12 eV, or −17 for Ba 5p. A shell may have gaps between its marks, so its centre is a mean and needn't be a level. Weight in a distant band can pull a mark far out, and the centre too.", "The shares of the highest filled and the lowest empty state are means over any states that are degenerate with them. Those within 0.3 eV can differ, since a flatter band nearby can outweigh that state.", "The empty d shells of Ba and Sr are projected on for the shares, and not for the counts.", "The d shells of Ba and Sr are wide enough to take in part of the neighbours' states, so their weight in the filled states can be too high.", "These states are calculated without spin–orbit coupling, which would split Ba 5p and Se 4p.", "The remaining notes are on the crystal's structure and ground state.", "r²SCAN puts Cu's and Ag's filled d levels too high, so such a compound's gap is typically 0.6 to 1.1 eV too narrow, and can close."], "caution": "Some of these results are doubtful; see the notes after them.", "structure": {"cell": {"a": 4.256, "c": 9.424}, "sites": [["Ag", "2c", 0.5, 0, 0], ["Ba", "1a", 0, 0, 0.3513], ["Sr", "1b", 0.5, 0.5, 0.6582], ["Se", "1a", 0, 0, 0.8124], ["Se", "1b", 0.5, 0.5, 0.1905], ["F", "2c", 0.5, 0, 0.5182]], "relaxed_in": "r²SCAN", "starting_structure": "a calculated one from the Open Quantum Materials Database"}, "values": {"filled_shells": {"Ag 4d": {"electrons_per_atom": 9.9, "centre_eV": -3.57, "lower_mark_eV": -4.5, "upper_mark_eV": -1.8}, "Ba 5p": {"electrons_per_atom": 6.0, "centre_eV": -12.42, "lower_mark_eV": -13.1, "upper_mark_eV": -11.2}, "Se 4p": {"electrons_per_atom": 5.1, "centre_eV": -2.18, "lower_mark_eV": -4.5, "upper_mark_eV": -0.5}, "F 2p": {"electrons_per_atom": 5.7, "centre_eV": -5.13, "lower_mark_eV": -5.5, "upper_mark_eV": -4.6}}, "shares_within_0.3_eV_of_the_valence_band_top_percent": {"Se 4p": 71, "Ag 4d": 21, "Ba 5d": 3, "Sr 4d": 2, "F 2p": 1, "the rest": 3}, "shares_within_0.3_eV_of_the_conduction_band_bottom_percent": {"Se 4p": 23, "Sr 4d": 2, "Ba 5d": 1, "F 2p": 1, "the rest": 73}, "shares_of_the_highest_filled_state_percent": {"Se 4p": 74, "Ag 4d": 20, "Sr 4d": 2, "Ba 5d": 2, "F 2p": 1, "the rest": 1}, "shares_of_the_lowest_empty_state_percent": {"Se 4p": 19, "Sr 4d": 1, "the rest": 79}}, "ground_state": {"method": "r²SCAN", "program": "our DFT code", "energy_above_hull_meV_per_atom": 7, "magnetic_order": "none"}, "notes_on_the_results": {"notes": ["The highest energy at which Ba 5p holds most of the states is −11.82 eV, with no empty range between that and the next filled states.", "The rest of the states lies in shells that aren't named, such as most elements' outer s, or in no orbital, as between the atoms. At the conduction-band bottom it is so large that the named shells are a poor description. Most metals' empty p shells aren't projected on, so their neighbours' counts and shares take in part of that weight."]}, "run_times": {"this_property": ["Our DFT code, r²SCAN single point with density of states, 2 runs (8 atoms, 108 k-points, 1,014-point k-mesh for the density of states): 13 to 16 s each on 16 vCPUs (AMD EPYC).", "Of these, the runs added for the analysis of the shells (methods run: r²SCAN) used 3.5 vCPU-minutes.", "Of these, the runs added for the analysis of the band edges (methods run: r²SCAN) used 4.3 vCPU-minutes.", "A calculation may also rest on runs that weren't added for it."]}}